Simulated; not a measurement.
{"formula": "Be", "space_group": "P6_3/mmc", "property": "relaxed structure and ground state", "method": {"name": "OFR2", "program": "VASP 6.6.1", "in_general": "The crystal is relaxed with density functional theory in VASP, a plane-wave PAW code, using OFR2, a meta-GGA functional that takes the density's Laplacian in place of the orbitals' kinetic energy, with spin. DFT starts from a learned potential's guess (PET-MAD or PET-OMat) where that lies near the starting structure, and from the starting structure too where the guess goes far. A few collinear magnetic orders are tried wherever a moment survives, and the relaxation keeps the starting symmetry unless such an order lowers it. All this is at 0 K, for perfectly ordered crystals, without zero-point energy, spin–orbit coupling, a Hubbard U or long-range dispersion forces. VASP gives the energies, forces and stresses, and our own optimiser moves the atoms and the cell, with the stress corrected for the finite cutoff. In our tests 14 of 17 magnets with up to four atoms gave a result, for 4 to 38 core-hours each, and most larger ones hadn't after three hours on 16 CPUs. Its stress missed its energy's slope by enough to move the volumes of elemental H, Mn and Fe by 4 to 5%, and its forces on Zr were noisy by up to 0.08 eV/Å. Two elements that it doesn't take here converged in it to energies that seem too low by over 0.1 eV per atom, and a compound could do the same."}, "values": {"volume_Å3_per_atom": 7.96, "density_g_per_cm3": 1.88, "formation_energy_eV_per_atom": 0.0, "band_gap_eV": 0.0, "magnetic_order": "none"}, "structure": {"cell": {"a": 2.269, "c": 3.572}, "sites": [["Be", "2c", "1/3", "2/3", 0.25]], "relaxed_in": "OFR2", "starting_structure": "a measured one from the Crystallography Open Database", "before_relaxation": {"space_group": "P6_3/mmc", "cell": {"a": 2.285, "c": 3.584}, "sites": [["Be", "2c", "1/3", "2/3", 0.25]]}}, "measured": ["Measured at an unlisted temperature: a = 2.285 Å and c = 3.584 Å (Acta Crystallographica, Section B 40, 169, 1984; COD 9017314). The relaxed volume is 1.7% smaller."], "notes_on_the_results": {"notes": ["Relaxed Be: space group P6_3/mmc, 2 atoms in the primitive cell, 7.96 Å³ per atom, 1.88 g/cm³", "Neighbours: Be has 12 Be (6 at 2.22 and 6 at 2.27 Å) [anticuboctahedron].", "Formation energy: 0.000 eV per atom, from hcp Be (space group P6_3/mmc).", "Magnetism: no moments survive from a start with parallel spins.", "Band gap (OFR2): none, so it is a metal. Its electrons could fill whole bands, but these overlap the next by at least 1.91 eV. The density of states at the Fermi level, averaged over about 0.1 eV, is 0.06 per eV per atom."]}, "run_times": {"this_calculation": ["VASP, OFR2 single point (2 atoms, 320 k-points, spin-polarised, light settings): 10 s on 4 vCPUs (Intel Xeon).", "The learned potential PET-OMat, finite-difference Hessian to precondition DFT's relaxation, 2 runs (2 atoms): 7 s each on 4 vCPUs (Intel Xeon).", "VASP, OFR2 relaxation, 2 runs (2 atoms, 4 steps): 26 s (3,564 k-points) and 36 s (7,935 k-points) on 4 vCPUs (Intel Xeon).", "VASP, OFR2 single point with band energies (2 atoms, 3,179 k-points, bands at 472 k-points): 24 s on 4 vCPUs (AMD EPYC).", "Together these used 7.3 vCPU-minutes."]}}